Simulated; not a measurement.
{"formula": "PdGeSeS2", "space_group": "C2/m", "property": "point defect", "of": {"defect": "N on Se's site"}, "method": {"name": "HSE06 supercell at one k-point, with the atoms held where r²SCAN+rVV10 left them after a search in PBEsol, and corrected for its size", "program": "VASP 6.6.1, with our DFT code for the band gap and the permittivities, and pydefect 0.10.1 for the correction"}, "notes": ["Charges from +1 to −1 were calculated, in a supercell of 50 atoms whose images lie 10.1 Å apart. There, at one mean-value k-point, away from Γ, VASP relaxed eleven defect structures with PBEsol, and then, with r²SCAN+rVV10, the best at each charge that the defect held. A relaxation stops, often at its first step in the second functional, once it is predicted to gain under 4 meV more in the first or 8 meV in the second, and that gain is counted. One that runs out of steps may have up to 50 meV left. The size correction (after Kumagai and Oba) uses a static permittivity of 6.4 to 11.7 by axis.", "Only the nearest neighbours are listed, so longer bonds may be left out.", "The remaining notes are on the crystal's structure and ground state.", "The gap in r²SCAN+rVV10 is typically 20 to 30% too narrow, by our tests."], "values": {"host_band_gap_eV": 2.04, "stable_charges": [0, -1], "transition_levels": [{"charges": "0/-1", "above_valence_band_eV": 1.34, "below_conduction_band_eV": 0.7}]}, "structure": {"cell": {"a": 14.324, "b": 3.502, "c": 9.364, "beta": 107.33}, "sites": [["Pd", "4i", 0.1174, 0, 0.4823], ["Ge", "4i", 0.4152, 0, 0.1904], ["Se", "4i", 0.4118, 0, 0.7071], ["S", "4i", 0.1294, 0, 0.9646], ["S", "4i", 0.3251, 0, 0.3476]], "relaxed_in": "r²SCAN+rVV10", "starting_structure": "a calculated one from the Open Quantum Materials Database"}, "ground_state": {"method": "r²SCAN+rVV10", "program": "our DFT code", "energy_above_hull_meV_per_atom": 2, "magnetic_order": "none"}, "notes_on_the_results": {"notes": ["VASP then ran HSE06 on three of the defect's structures and on the perfect cell, with the atoms held. Those are the states that were stable in r²SCAN or might become so, and the hybrid hasn't tested any other charge. The valence-band top is the perfect cell's highest level, moved by r²SCAN's step from its k-point to the true top, and the gap of 2.0 eV is HSE06's by our DFT code.", "As the Fermi level rises through the gap, the defect's charge goes from 0 to −1. (0/−1) lies 1.34 eV above the valence-band top and 0.70 eV below the conduction-band bottom. No positive state was found to be stable in the gap (though the crossing (+1/0) lies only 0.38 eV inside the valence band).", "Counting from the valence-band top, the study from r²SCAN+rVV10's energies, in the same gap, has (+1/0) at 0.07 eV; (0/−1) at 1.34 eV.", "At a charge of −1, it has 1 Ge at 1.84 Å and 2 Pd at 2.08 Å, where Se had 1 Ge at 2.38 Å and 2 Pd at 2.44 Å, and lies 0.6 Å off the site. At a charge of 0, with one unpaired electron and 67% of the atoms' spin on one N, it has 1 Ge at 1.87 Å and 2 Pd at 2.02 Å, where Se had 1 Ge at 2.38 Å and 2 Pd at 2.44 Å, and lies 1.0 Å off the site."], "on_the_method": {"known_error": "Only two deep acceptors' levels were checked, which were 0.06 and 0.13 eV deeper than measured."}}, "run_times": {"this_property": ["Our DFT code, r²SCAN single point, 2 runs (10 atoms): 11 s (60 k-points) and 23 s (225 k-points) on 4 vCPUs (AMD EPYC).", "Our DFT code, r²SCAN single point with band energies (10 atoms, 60 k-points, bands at 104 k-points): 9 s on 16 vCPUs (AMD EPYC).", "Our DFT code, r²SCAN single point with band energies, 2 runs (10 atoms, 60 k-points): 13 s (bands at 26 k-points) and 16 s (bands at 32 k-points) on 4 vCPUs (AMD EPYC).", "Our DFT code, HSE06 single point with band energies (10 atoms, 60 k-points, bands at 5 k-points): 2.2 min on 16 vCPUs (Intel Xeon).", "Our DFT code, r²SCAN single point with band energies (10 atoms, 96 k-points, bands at 4 k-points): 10 s on 4 vCPUs (Intel Xeon).", "Our DFT code, r²SCAN DFPT Γ-point phonons, permittivity and Born charges with their ground state (10 atoms, 60 k-points, further k-points of its own for the field's response): 56 s on 16 vCPUs (Intel Xeon).", "pydefect, finite-size charge corrections, 12 runs: 2 to 3 s each on 4 vCPUs (Intel Xeon), summing to 25 s.", "Its runs, timed or not, include those on the perfect crystal, and the semilocal search for the defect's structures."]}}